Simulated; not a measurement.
{"series": "A molecule breaks one of a surface atom's bonds (the proton's relay: none; the surface: β-Si₃N₄(0001) with 6.0 NH₂ and 6.0 NH per nm²; the site: 1; the bond: to NH₂; the atom's end groups: (NH₂); the atom's bonds to the solid: 3; the reacting element: Zr)", "what_changes": "the etchant", "about": "These values are gathered from the members' own records, and the series may have further members that aren't given here. A pair of members is compared in the methods that have both. The methods disagree on it if two put it in opposite orders, each by more than any stated margin, and it's otherwise too close to tell if one is within that margin. Signs are counted likewise. A percentage is null where the mean size is within the margin. Agreement between methods doesn't show that they're right.", "quantities": [{"quantity": "the barrier from the lowest earlier minimum on the surface to the saddle, in eV", "methods_and_checks": ["Plane-wave PAW DFT on slabs in VASP 6.6.1, with no zero-point terms. A learned potential proposed the structures, r²SCAN+rVV10 converged them, and any other method is a single point on those. Where 17 saddles from the same search were set against experiments, mostly for small molecules on silicon and metals, r²SCAN+rVV10's energy from the gas was off by 0.38 eV on average (70% of their mean size), and too low in 16. Against seven measured activation energies of eliminations from silanes, halodisilanes and germanes in the gas, r²SCAN+rVV10 with zero-point terms was off by 0.18 eV on average (8%), and missed our mark on the changes between like reactions (0.28 eV off, or about 100% of their mean size). On those molecules ωB97M-V (7%) and CCSD(T) (5%) met our marks. The highest step of one atom's removal didn't predict the measured activation energies of eight whole etches of Si and SiO₂, and missed our mark. Three of those, all by halogens or their atoms, had a stage for which no path to a stable product was found, and the other five were off by 0.8 eV on average (about 80%). These checks, and any counts of repeated searches, are from calculations in our DFT code, another code. The quickest 26 of 28 steps that were searched afresh in both codes had the same sort of outcome, though in one a search found only a part of the path. Their r²SCAN+rVV10 barriers and other energies differed by a mean 0.018 eV (under 2%), and by at most 0.05 eV but for two reaction energies (0.13 and 0.28 eV), whose searches probably found different products. The other 2 weren't compared. RPBE has no dispersion term, so can put a state that dispersion binds, as it does a large adsorbed molecule, far too high. The methods' agreement is therefore also counted without it. A value “on a cluster” is a hybrid's on the slab, corrected to the named method on a cluster that is cut from it, and so isn't independent of that hybrid's."], "members": [{"member": "HCl", "note": "Its own record lists a doubt. Its path starts with one bond already parted, for which no saddle was located. Its saddle is very loose, or another motion's.", "r²SCAN+rVV10": 0.37, "HSE06-D3(BJ)": 0.35, "rev-vdW-DF2": 0.34, "RPBE": 0.21, "ωB97M-V on a cluster": 0.42}, {"member": "HF", "note": "Its own record lists a doubt. Its path starts with one bond already parted, for which no saddle was located. Its saddle is very loose, or another motion's.", "r²SCAN+rVV10": 0.3, "HSE06-D3(BJ)": 0.25, "rev-vdW-DF2": 0.28, "RPBE": 0.19, "ωB97M-V on a cluster": 0.31}], "agreement": {"margin": 0.03, "all methods but RPBE and ωB97M-V on a cluster": {"on_each_member's_sign": {"agree": 2, "disagree": 0}, "on_each_pair's_order": {"agree": 1, "disagree": 0}}, "all methods": {"on_each_member's_sign": {"agree": 2, "disagree": 0}, "on_each_pair's_order": {"agree": 0, "disagree": 0, "too_close_to_tell": 1}}, "HSE06-D3(BJ) against r²SCAN+rVV10": {"on_each_member's_sign": {"agree": 2, "disagree": 0}, "on_each_pair's_order": {"agree": 1, "disagree": 0}, "mean_difference": -0.035, "mean_absolute_difference_as_percent_of_the_mean_size": 10.4, "mean_absolute_difference_in_changes_between_members_as_percent_of_their_mean_size": 42.9}, "rev-vdW-DF2 against r²SCAN+rVV10": {"on_each_member's_sign": {"agree": 2, "disagree": 0}, "on_each_pair's_order": {"agree": 1, "disagree": 0}, "mean_difference": -0.025, "mean_absolute_difference_as_percent_of_the_mean_size": 7.5, "mean_absolute_difference_in_changes_between_members_as_percent_of_their_mean_size": 14.3}, "RPBE against r²SCAN+rVV10": {"on_each_member's_sign": {"agree": 2, "disagree": 0}, "on_each_pair's_order": {"agree": 0, "disagree": 0, "too_close_to_tell": 1}, "mean_difference": -0.135, "mean_absolute_difference_as_percent_of_the_mean_size": 40.3, "mean_absolute_difference_in_changes_between_members_as_percent_of_their_mean_size": 71.4}, "ωB97M-V on a cluster against r²SCAN+rVV10": {"on_each_member's_sign": {"agree": 2, "disagree": 0}, "on_each_pair's_order": {"agree": 1, "disagree": 0}, "mean_difference": 0.03, "mean_absolute_difference_as_percent_of_the_mean_size": 9.0, "mean_absolute_difference_in_changes_between_members_as_percent_of_their_mean_size": 57.1}}}, {"quantity": "the largest rise on the whole way from the reactants to the products, any desorption included, in eV", "methods_and_checks": ["Plane-wave PAW DFT on slabs in VASP 6.6.1, with no zero-point terms. A learned potential proposed the structures, r²SCAN+rVV10 converged them, and any other method is a single point on those. Where 17 saddles from the same search were set against experiments, mostly for small molecules on silicon and metals, r²SCAN+rVV10's energy from the gas was off by 0.38 eV on average (70% of their mean size), and too low in 16. Against seven measured activation energies of eliminations from silanes, halodisilanes and germanes in the gas, r²SCAN+rVV10 with zero-point terms was off by 0.18 eV on average (8%), and missed our mark on the changes between like reactions (0.28 eV off, or about 100% of their mean size). On those molecules ωB97M-V (7%) and CCSD(T) (5%) met our marks. The highest step of one atom's removal didn't predict the measured activation energies of eight whole etches of Si and SiO₂, and missed our mark. Three of those, all by halogens or their atoms, had a stage for which no path to a stable product was found, and the other five were off by 0.8 eV on average (about 80%). These checks, and any counts of repeated searches, are from calculations in our DFT code, another code. The quickest 26 of 28 steps that were searched afresh in both codes had the same sort of outcome, though in one a search found only a part of the path. Their r²SCAN+rVV10 barriers and other energies differed by a mean 0.018 eV (under 2%), and by at most 0.05 eV but for two reaction energies (0.13 and 0.28 eV), whose searches probably found different products. The other 2 weren't compared. RPBE has no dispersion term, so can put a state that dispersion binds, as it does a large adsorbed molecule, far too high. The methods' agreement is therefore also counted without it. A value “on a cluster” is a hybrid's on the slab, corrected to the named method on a cluster that is cut from it, and so isn't independent of that hybrid's."], "members": [{"member": "HCl", "note": "Its own record lists a doubt. Its path starts with one bond already parted, for which no saddle was located.", "r²SCAN+rVV10": 0.57, "HSE06-D3(BJ)": 0.5, "rev-vdW-DF2": 0.46, "RPBE": 0.21, "ωB97M-V on a cluster": 0.55}, {"member": "HF", "note": "Its own record lists a doubt. Its path starts with one bond already parted, for which no saddle was located.", "r²SCAN+rVV10": 0.59, "HSE06-D3(BJ)": 0.48, "rev-vdW-DF2": 0.5, "RPBE": 0.19, "ωB97M-V on a cluster": 0.52}], "agreement": {"margin": 0.03, "all methods but RPBE and ωB97M-V on a cluster": {"on_each_member's_sign": {"agree": 2, "disagree": 0}, "on_each_pair's_order": {"agree": 0, "disagree": 0, "too_close_to_tell": 1}}, "all methods": {"on_each_member's_sign": {"agree": 2, "disagree": 0}, "on_each_pair's_order": {"agree": 0, "disagree": 0, "too_close_to_tell": 1}}, "HSE06-D3(BJ) against r²SCAN+rVV10": {"on_each_member's_sign": {"agree": 2, "disagree": 0}, "on_each_pair's_order": {"agree": 0, "disagree": 0, "too_close_to_tell": 1}, "mean_difference": -0.09, "mean_absolute_difference_as_percent_of_the_mean_size": 15.5, "mean_absolute_difference_in_changes_between_members_as_percent_of_their_mean_size": null}, "rev-vdW-DF2 against r²SCAN+rVV10": {"on_each_member's_sign": {"agree": 2, "disagree": 0}, "on_each_pair's_order": {"agree": 0, "disagree": 0, "too_close_to_tell": 1}, "mean_difference": -0.1, "mean_absolute_difference_as_percent_of_the_mean_size": 17.2, "mean_absolute_difference_in_changes_between_members_as_percent_of_their_mean_size": null}, "RPBE against r²SCAN+rVV10": {"on_each_member's_sign": {"agree": 2, "disagree": 0}, "on_each_pair's_order": {"agree": 0, "disagree": 0, "too_close_to_tell": 1}, "mean_difference": -0.38, "mean_absolute_difference_as_percent_of_the_mean_size": 65.5, "mean_absolute_difference_in_changes_between_members_as_percent_of_their_mean_size": null}, "ωB97M-V on a cluster against r²SCAN+rVV10": {"on_each_member's_sign": {"agree": 2, "disagree": 0}, "on_each_pair's_order": {"agree": 0, "disagree": 0, "too_close_to_tell": 1}, "mean_difference": -0.045, "mean_absolute_difference_as_percent_of_the_mean_size": 7.8, "mean_absolute_difference_in_changes_between_members_as_percent_of_their_mean_size": null}}}, {"quantity": "the saddle's energy from the gas, in eV", "methods_and_checks": ["Plane-wave PAW DFT on slabs in VASP 6.6.1, with no zero-point terms. A learned potential proposed the structures, r²SCAN+rVV10 converged them, and any other method is a single point on those. Where 17 saddles from the same search were set against experiments, mostly for small molecules on silicon and metals, r²SCAN+rVV10's energy from the gas was off by 0.38 eV on average (70% of their mean size), and too low in 16. Against seven measured activation energies of eliminations from silanes, halodisilanes and germanes in the gas, r²SCAN+rVV10 with zero-point terms was off by 0.18 eV on average (8%), and missed our mark on the changes between like reactions (0.28 eV off, or about 100% of their mean size). On those molecules ωB97M-V (7%) and CCSD(T) (5%) met our marks. The highest step of one atom's removal didn't predict the measured activation energies of eight whole etches of Si and SiO₂, and missed our mark. Three of those, all by halogens or their atoms, had a stage for which no path to a stable product was found, and the other five were off by 0.8 eV on average (about 80%). These checks, and any counts of repeated searches, are from calculations in our DFT code, another code. The quickest 26 of 28 steps that were searched afresh in both codes had the same sort of outcome, though in one a search found only a part of the path. Their r²SCAN+rVV10 barriers and other energies differed by a mean 0.018 eV (under 2%), and by at most 0.05 eV but for two reaction energies (0.13 and 0.28 eV), whose searches probably found different products. The other 2 weren't compared. RPBE has no dispersion term, so can put a state that dispersion binds, as it does a large adsorbed molecule, far too high. The methods' agreement is therefore also counted without it. A value “on a cluster” is a hybrid's on the slab, corrected to the named method on a cluster that is cut from it, and so isn't independent of that hybrid's."], "members": [{"member": "HCl", "note": "Its own record lists a doubt. Its path starts with one bond already parted, for which no saddle was located. Its saddle is very loose, or another motion's.", "r²SCAN+rVV10": -1.72, "HSE06-D3(BJ)": -1.68, "rev-vdW-DF2": -1.58, "RPBE": -1.15, "ωB97M-V on a cluster": -1.61}, {"member": "HF", "note": "Its own record lists a doubt. Its path starts with one bond already parted, for which no saddle was located. Its saddle is very loose, or another motion's.", "r²SCAN+rVV10": -1.71, "HSE06-D3(BJ)": -1.57, "rev-vdW-DF2": -1.59, "RPBE": -1.31, "ωB97M-V on a cluster": -1.59}], "agreement": {"margin": 0.03, "all methods but RPBE and ωB97M-V on a cluster": {"on_each_member's_sign": {"agree": 2, "disagree": 0}, "on_each_pair's_order": {"agree": 0, "disagree": 0, "too_close_to_tell": 1}}, "all methods": {"on_each_member's_sign": {"agree": 2, "disagree": 0}, "on_each_pair's_order": {"agree": 0, "disagree": 1}}, "HSE06-D3(BJ) against r²SCAN+rVV10": {"on_each_member's_sign": {"agree": 2, "disagree": 0}, "on_each_pair's_order": {"agree": 0, "disagree": 0, "too_close_to_tell": 1}, "mean_difference": 0.09, "mean_absolute_difference_as_percent_of_the_mean_size": 5.2, "mean_absolute_difference_in_changes_between_members_as_percent_of_their_mean_size": null}, "rev-vdW-DF2 against r²SCAN+rVV10": {"on_each_member's_sign": {"agree": 2, "disagree": 0}, "on_each_pair's_order": {"agree": 0, "disagree": 0, "too_close_to_tell": 1}, "mean_difference": 0.13, "mean_absolute_difference_as_percent_of_the_mean_size": 7.6, "mean_absolute_difference_in_changes_between_members_as_percent_of_their_mean_size": null}, "RPBE against r²SCAN+rVV10": {"on_each_member's_sign": {"agree": 2, "disagree": 0}, "on_each_pair's_order": {"agree": 0, "disagree": 0, "too_close_to_tell": 1}, "mean_difference": 0.485, "mean_absolute_difference_as_percent_of_the_mean_size": 28.3, "mean_absolute_difference_in_changes_between_members_as_percent_of_their_mean_size": null}, "ωB97M-V on a cluster against r²SCAN+rVV10": {"on_each_member's_sign": {"agree": 2, "disagree": 0}, "on_each_pair's_order": {"agree": 0, "disagree": 0, "too_close_to_tell": 1}, "mean_difference": 0.115, "mean_absolute_difference_as_percent_of_the_mean_size": 6.7, "mean_absolute_difference_in_changes_between_members_as_percent_of_their_mean_size": null}}}, {"quantity": "the reaction energy, in eV", "methods_and_checks": ["Plane-wave PAW DFT on slabs in VASP 6.6.1, with no zero-point terms. A learned potential proposed the structures, r²SCAN+rVV10 converged them, and any other method is a single point on those. Where 17 saddles from the same search were set against experiments, mostly for small molecules on silicon and metals, r²SCAN+rVV10's energy from the gas was off by 0.38 eV on average (70% of their mean size), and too low in 16. Against seven measured activation energies of eliminations from silanes, halodisilanes and germanes in the gas, r²SCAN+rVV10 with zero-point terms was off by 0.18 eV on average (8%), and missed our mark on the changes between like reactions (0.28 eV off, or about 100% of their mean size). On those molecules ωB97M-V (7%) and CCSD(T) (5%) met our marks. The highest step of one atom's removal didn't predict the measured activation energies of eight whole etches of Si and SiO₂, and missed our mark. Three of those, all by halogens or their atoms, had a stage for which no path to a stable product was found, and the other five were off by 0.8 eV on average (about 80%). These checks, and any counts of repeated searches, are from calculations in our DFT code, another code. The quickest 26 of 28 steps that were searched afresh in both codes had the same sort of outcome, though in one a search found only a part of the path. Their r²SCAN+rVV10 barriers and other energies differed by a mean 0.018 eV (under 2%), and by at most 0.05 eV but for two reaction energies (0.13 and 0.28 eV), whose searches probably found different products. The other 2 weren't compared. RPBE has no dispersion term, so can put a state that dispersion binds, as it does a large adsorbed molecule, far too high. The methods' agreement is therefore also counted without it. A value “on a cluster” is a hybrid's on the slab, corrected to the named method on a cluster that is cut from it, and so isn't independent of that hybrid's."], "members": [{"member": "HCl", "note": "Its own record lists a doubt.", "r²SCAN+rVV10": -1.52, "HSE06-D3(BJ)": -1.53, "rev-vdW-DF2": -1.45, "RPBE": -1.47, "ωB97M-V on a cluster": -1.48}, {"member": "HF", "note": "Its own record lists a doubt.", "r²SCAN+rVV10": -1.42, "HSE06-D3(BJ)": -1.34, "rev-vdW-DF2": -1.38, "RPBE": -1.52, "ωB97M-V on a cluster": -1.38}], "agreement": {"margin": 0.03, "all methods but RPBE and ωB97M-V on a cluster": {"on_each_member's_sign": {"agree": 2, "disagree": 0}, "on_each_pair's_order": {"agree": 1, "disagree": 0}}, "all methods": {"on_each_member's_sign": {"agree": 2, "disagree": 0}, "on_each_pair's_order": {"agree": 0, "disagree": 1}}, "HSE06-D3(BJ) against r²SCAN+rVV10": {"on_each_member's_sign": {"agree": 2, "disagree": 0}, "on_each_pair's_order": {"agree": 1, "disagree": 0}, "mean_difference": 0.035, "mean_absolute_difference_as_percent_of_the_mean_size": 3.1, "mean_absolute_difference_in_changes_between_members_as_percent_of_their_mean_size": 90.0}, "rev-vdW-DF2 against r²SCAN+rVV10": {"on_each_member's_sign": {"agree": 2, "disagree": 0}, "on_each_pair's_order": {"agree": 1, "disagree": 0}, "mean_difference": 0.055, "mean_absolute_difference_as_percent_of_the_mean_size": 3.7, "mean_absolute_difference_in_changes_between_members_as_percent_of_their_mean_size": 30.0}, "RPBE against r²SCAN+rVV10": {"on_each_member's_sign": {"agree": 2, "disagree": 0}, "on_each_pair's_order": {"agree": 0, "disagree": 1}, "mean_difference": -0.025, "mean_absolute_difference_as_percent_of_the_mean_size": 5.1, "mean_absolute_difference_in_changes_between_members_as_percent_of_their_mean_size": 150.0}, "ωB97M-V on a cluster against r²SCAN+rVV10": {"on_each_member's_sign": {"agree": 2, "disagree": 0}, "on_each_pair's_order": {"agree": 1, "disagree": 0}, "mean_difference": 0.04, "mean_absolute_difference_as_percent_of_the_mean_size": 2.7, "mean_absolute_difference_in_changes_between_members_as_percent_of_their_mean_size": 0.0}}}]}